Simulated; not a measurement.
{"series": "Cl on the dangling bonds in a stack of SiO₂ on Si(001)", "what_changes": "the site", "about": "These values are gathered from the members' own records, and the series may have further members that aren't given here. A pair of members is compared in the methods that have both. The methods disagree on it if two put it in opposite orders, each by more than any stated margin, and it's otherwise too close to tell if one is within that margin. Signs are counted likewise. A percentage is null where the mean size is within the margin. Agreement between methods doesn't show that they're right.", "quantities": [{"quantity": "the binding energy against the free atoms or radicals, in eV, with the Fermi level at mid-gap in Si", "methods_and_checks": ["Plane-wave PAW DFT, with waves that fade out about a cutoff of 510 eV and end at 561, the one k-point (¼, ¼, ¼) and 0.01 eV of Gaussian smearing. The meta-GGA r²SCAN and the screened hybrid HSE06 each relaxed all the atoms, at a fixed lattice. The learned potential PET-MAD proposed the forms. Each defect is in its lowest held charge, and a group such as OH is whole unless a note says otherwise. A layer's band edges are calculated apart, in the same functional on a k-mesh, and lined up by the potential at its inner atoms. They are the bulk material's, and lack a thin layer's confinement, though a monolayer's are those of the lone sheet. A crystal's have r²SCAN's shift from spin–orbit coupling, which nothing else has, and a glass's lie in the tails of its bands. Against 10 measured activation energies of H₂'s reaction with dangling bonds and of the H's loss, with zero-point terms, HSE06 was 0.35 eV off on average (16% of their size). That missed our marks, but beat predicting no change between like cases. The others' mean misses were: HISS 0.36 eV (17%), r²SCAN 0.39 eV (18%). At the Si and Ge of a channel, its barriers counted from H₂ in the gas were on average 0.33 eV too low (21%), and its energies to free an H atom 0.48 eV too high (18%). Some of the measured barriers count from H₂ dissolved in the oxide, which could move that first error by 0.1 eV (6%) either way. Those are all in Si, SiGe, SiC or SiO₂, and no other material's, passivant's or step's energy was checked. r²SCAN's anharmonic X–H stretches were on average 2.6% from 12 measured ones, some of them on free surfaces. That failed our check, as it did no better between like cases than predicting no change. Against 10 measured levels of dangling bonds at Si and SiC under SiO₂, HSE06 was 0.58 eV off on average (28% of the gap). That failed our check, as it did no better between like cases than predicting no change. On Si its +1/0 levels were on average 0.31 eV too low (28%), and its 0/−1 levels 0.13 eV too high (12%). On SiC those of a C adatom over a second-layer C, which may not be the measured centre, were 2.01 eV too high (62%). Against 46 measured levels of main-group defects in bulk crystals, placed in the middle of such stacks' channels, HSE06 gave a value for 43, and was 0.13 eV off on average (7% of the gap). That missed our marks, but beat predicting no change between like cases. Against 24 measured levels of transition metals placed likewise, HSE06 was 0.18 eV off on average (13% of the gap). That passed our check. Against 9 measured levels in insulators, which are less surely assigned, HSE06 gave a value for 7, and was 0.54 eV off on average (8% of the insulator's calculated gap), mostly too low. That missed our marks, but beat predicting no change between like cases. Against 36 measured valence offsets at insulators, HSE06 was 0.73 eV off on average (36% of their size), mostly too low. That missed our marks, but beat predicting no change between like cases. HSE06's isotropic hyperfine couplings were a median of 22% from 9 measured ones. That missed our marks, but beat predicting no change between like cases. For SiO₂ on Si(001), the HSE06 barrier for holes from Si into amorphous SiO₂, as a mean over its interfaces, is 0.74 eV (17%) under the median of 4 laboratories' measurements. For SiO₂ on Si(001), the HSE06 barrier for electrons from the valence edge of Si into amorphous SiO₂, as a mean over its interfaces, is 0.49 eV (12%) under the median of 2 laboratories' measurements."], "members": [{"member": "a dangling bond on Si, backed by three O, at H139, 3.1 Å into the amorphous SiO₂ from interface 1, Si(001) under SiO₂", "note": "The stack was built round an H atom at this site, so a larger passivant may have less room than one that was there as the insulator grew.", "HSE06": 4.99, "HISS": 5.03, "r²SCAN": 5.1}, {"member": "a dangling bond on Si, backed by three Si (a model of the Pb1 centre), at H136, 0.7 Å into the Si from interface 2, Si(001) under SiO₂", "note": "The stack was built round an H atom at this site, so a larger passivant may have less room than one that was there as the insulator grew.", "HSE06": 3.62, "HISS": 3.68, "r²SCAN": 3.75}, {"member": "a dangling bond on Si, backed by two Si and one O, at H133, 1.3 Å into the Si from interface 1, Si(001) under SiO₂", "note": "The stack was built round an H atom at this site, so a larger passivant may have less room than one that was there as the insulator grew.", "HSE06": 4.27, "HISS": 4.34, "r²SCAN": 4.4}], "agreement": {"margin": 0.05, "all methods": {"on_each_member's_sign": {"agree": 3, "disagree": 0}, "on_each_pair's_order": {"agree": 3, "disagree": 0}}, "HISS against HSE06": {"on_each_member's_sign": {"agree": 3, "disagree": 0}, "on_each_pair's_order": {"agree": 3, "disagree": 0}, "mean_difference": 0.0567, "mean_absolute_difference_as_percent_of_the_mean_size": 1.3, "mean_absolute_difference_in_changes_between_members_as_percent_of_their_mean_size": 2.2}, "r²SCAN against HSE06": {"on_each_member's_sign": {"agree": 3, "disagree": 0}, "on_each_pair's_order": {"agree": 3, "disagree": 0}, "mean_difference": 0.123, "mean_absolute_difference_as_percent_of_the_mean_size": 2.9, "mean_absolute_difference_in_changes_between_members_as_percent_of_their_mean_size": 1.5}}}, {"quantity": "the energy that passivation takes up, in eV, with atoms exchanged with their elements and the Fermi level at mid-gap in Si", "methods_and_checks": ["Plane-wave PAW DFT, with waves that fade out about a cutoff of 510 eV and end at 561, the one k-point (¼, ¼, ¼) and 0.01 eV of Gaussian smearing. The meta-GGA r²SCAN and the screened hybrid HSE06 each relaxed all the atoms, at a fixed lattice. The learned potential PET-MAD proposed the forms. Each defect is in its lowest held charge, and a group such as OH is whole unless a note says otherwise. A layer's band edges are calculated apart, in the same functional on a k-mesh, and lined up by the potential at its inner atoms. They are the bulk material's, and lack a thin layer's confinement, though a monolayer's are those of the lone sheet. A crystal's have r²SCAN's shift from spin–orbit coupling, which nothing else has, and a glass's lie in the tails of its bands. Against 10 measured activation energies of H₂'s reaction with dangling bonds and of the H's loss, with zero-point terms, HSE06 was 0.35 eV off on average (16% of their size). That missed our marks, but beat predicting no change between like cases. The others' mean misses were: HISS 0.36 eV (17%), r²SCAN 0.39 eV (18%). At the Si and Ge of a channel, its barriers counted from H₂ in the gas were on average 0.33 eV too low (21%), and its energies to free an H atom 0.48 eV too high (18%). Some of the measured barriers count from H₂ dissolved in the oxide, which could move that first error by 0.1 eV (6%) either way. Those are all in Si, SiGe, SiC or SiO₂, and no other material's, passivant's or step's energy was checked. r²SCAN's anharmonic X–H stretches were on average 2.6% from 12 measured ones, some of them on free surfaces. That failed our check, as it did no better between like cases than predicting no change. Against 10 measured levels of dangling bonds at Si and SiC under SiO₂, HSE06 was 0.58 eV off on average (28% of the gap). That failed our check, as it did no better between like cases than predicting no change. On Si its +1/0 levels were on average 0.31 eV too low (28%), and its 0/−1 levels 0.13 eV too high (12%). On SiC those of a C adatom over a second-layer C, which may not be the measured centre, were 2.01 eV too high (62%). Against 46 measured levels of main-group defects in bulk crystals, placed in the middle of such stacks' channels, HSE06 gave a value for 43, and was 0.13 eV off on average (7% of the gap). That missed our marks, but beat predicting no change between like cases. Against 24 measured levels of transition metals placed likewise, HSE06 was 0.18 eV off on average (13% of the gap). That passed our check. Against 9 measured levels in insulators, which are less surely assigned, HSE06 gave a value for 7, and was 0.54 eV off on average (8% of the insulator's calculated gap), mostly too low. That missed our marks, but beat predicting no change between like cases. Against 36 measured valence offsets at insulators, HSE06 was 0.73 eV off on average (36% of their size), mostly too low. That missed our marks, but beat predicting no change between like cases. HSE06's isotropic hyperfine couplings were a median of 22% from 9 measured ones. That missed our marks, but beat predicting no change between like cases. For SiO₂ on Si(001), the HSE06 barrier for holes from Si into amorphous SiO₂, as a mean over its interfaces, is 0.74 eV (17%) under the median of 4 laboratories' measurements. For SiO₂ on Si(001), the HSE06 barrier for electrons from the valence edge of Si into amorphous SiO₂, as a mean over its interfaces, is 0.49 eV (12%) under the median of 2 laboratories' measurements."], "members": [{"member": "a dangling bond on Si, backed by three O, at H139, 3.1 Å into the amorphous SiO₂ from interface 1, Si(001) under SiO₂", "note": "The stack was built round an H atom at this site, so a larger passivant may have less room than one that was there as the insulator grew.", "HSE06": -3.69, "HISS": -3.83, "r²SCAN": -3.8}, {"member": "a dangling bond on Si, backed by three Si (a model of the Pb1 centre), at H136, 0.7 Å into the Si from interface 2, Si(001) under SiO₂", "note": "The stack was built round an H atom at this site, so a larger passivant may have less room than one that was there as the insulator grew.", "HSE06": -2.31, "HISS": -2.47, "r²SCAN": -2.46}, {"member": "a dangling bond on Si, backed by two Si and one O, at H133, 1.3 Å into the Si from interface 1, Si(001) under SiO₂", "note": "The stack was built round an H atom at this site, so a larger passivant may have less room than one that was there as the insulator grew.", "HSE06": -2.96, "HISS": -3.13, "r²SCAN": -3.11}], "agreement": {"margin": 0.05, "all methods": {"on_each_member's_sign": {"agree": 3, "disagree": 0}, "on_each_pair's_order": {"agree": 3, "disagree": 0}}, "HISS against HSE06": {"on_each_member's_sign": {"agree": 3, "disagree": 0}, "on_each_pair's_order": {"agree": 3, "disagree": 0}, "mean_difference": -0.157, "mean_absolute_difference_as_percent_of_the_mean_size": 5.2, "mean_absolute_difference_in_changes_between_members_as_percent_of_their_mean_size": 2.2}, "r²SCAN against HSE06": {"on_each_member's_sign": {"agree": 3, "disagree": 0}, "on_each_pair's_order": {"agree": 3, "disagree": 0}, "mean_difference": -0.137, "mean_absolute_difference_as_percent_of_the_mean_size": 4.6, "mean_absolute_difference_in_changes_between_members_as_percent_of_their_mean_size": 2.9}}}]}